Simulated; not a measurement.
{"property": "capture of carriers at a defect's level", "host": "α-quartz SiO₂", "formula": "SiO2", "space_group": "P3_221", "defect": "Ir on a site of Si", "symbol": "Ir_Si", "level": "(0/-1)", "series": ["Capture at the levels of Ir_Si in α-quartz SiO₂", "Capture at the (0/-1) level of Ir_Si in α-quartz SiO₂, alone and with a neighbouring defect", "Capture at the (0/-1) level of defects on a site of Si in α-quartz SiO₂", "Capture at the (0/-1) level of Ir on a cation's site, in several hosts"], "method": "Every value is calculated by DFT, and not measured, in our plane-wave PAW DFT code. Each is under its method's name: the screened hybrid HSE06; DD-r²SCAN, which is r²SCAN with a share of 1/ε∞ = 0.417 of unscreened exact exchange; the middle-range hybrid HISS; or plain r²SCAN, whose gap is too narrow. The cell has 144 sites, on r²SCAN's lattice, with one mean-value k-point and smooth cutoffs centred on 510 eV (HSE06 and HISS) and 570 eV (DD-r²SCAN and r²SCAN). Each charge's start came from a search of many sites, shapes and spins in r²SCAN and HSE06. HSE06 relaxed those starts. To find two states that a downhill path joins, one charge's structure is then given the other charge and relaxed. Each method relaxed both states at those spins, and followed each along the line through the minima, with closed shells kept unpolarised. Lower electronic states were searched for at both minima's structures, and not at the other points. The points take a looser SCF tolerance than the default, which moved a test's energy by under 0.2 meV. Where the carrier leaves its orbital on the defect, the difference of the two curves is extended as a straight line. Levels have Kumagai and Oba's correction (Phys. Rev. B 89, 195205), and count from that method's own band edges. The ions beyond the cell are added, as a second vibration that a point charge displaces, to the relaxation energies, Huang–Rhys factors, light, barriers and cross-sections. Cross-sections follow Alkauskas, Yan and Van de Walle (Phys. Rev. B 90, 075202), on each method's anharmonic curves. All take HSE06's electron–phonon coupling with the bands within 26 meV of the edge, uncorrected for the cell's charge, and a point charge's Sommerfeld factor at HSE06's harmonic mean mass. That analysis is by our own code. There is no spin–orbit coupling, dispersion term, vibrational entropy or narrowing of the gap by vibrations.", "lab_check": {"result": "This kind missed most of the marks that were set before it was compared with measurements. Only its levels passed. The figures are HSE06's, mostly for Si, Ge and GaN, and no gate oxide or silicon nitride was checked.", "levels": "Passed in HSE06 and DD-r²SCAN, and missed in the other two. 55 of 57 were found, and missed by 0.13 eV on average (10% of the gap), and by up to 0.67. DD-r²SCAN's missed by 0.13, HISS's by 0.18 and r²SCAN's by 0.28. Differences within a host missed by 0.14 eV, which is 90% of their mean size, though those over 0.2 eV had the right sign in 93% of pairs. The only three in oxides (Ga₂O₃ and ZnO) were all about 0.4 eV too shallow (34 to 71% of their depth). HSE06's gaps of GaN and AlN are 8% too narrow, and the other hybrids' 5 to 16% too wide. Oxides' gaps may be further off.", "relaxation_energies": "Missed. 20 were too large by 0.17 eV on average (53% of the measured mean), as an offset and not a factor, and the other hybrids' were larger still. In GaN about 0.07 eV of that comes from how the measured ones are defined. Changes within a host were good to 28%, and those over 0.1 eV had the right sign in 96% of pairs. Ten phonon energies were 37% too low, largely as they leave out the ions beyond the cell.", "light": "Missed. All 16 energies were too low, by 0.45 eV on average (17%; DD-r²SCAN's missed by 12% and HISS's by 11%) and by up to 1.3 in ZnO, though changes over 0.2 eV within a host all had the right sign. Ten widths in GaN were within 11% on average, but their order was unreliable.", "cross_sections": "Missed badly. 30 of 44 got a value. The 16 that release under three times their relaxation energy were off by a median factor of 10, and by up to 10⁵. The other 14 were off by a median factor of about 6,000, and by up to 10¹⁰ or more, nearly all too low, as were all 7 at attractive centres.", "barriers": "Missed. The cross-sections' own had a value for only 11, which missed by 0.02 eV on average, or as much as their size. Of the 16 classical barriers on the curves, 8 were under 0.1 eV, and the rest were 0.12 to 2.3 eV. So a high barrier or a small cross-section here doesn't show that the real capture is slow."}, "known_error": "A random sample, of 69 levels of 25 defects, was repeated in HSE06 in a cell about twice as large, at one k-point. In gaps over 2 eV the levels moved by 0.3% of the gap on average, the relaxation energies by 1.5% of their mean and the barriers by 5% of theirs. In narrower gaps those were 1.3%, 7% and 27%, the last mostly in a few cases. Cross-sections typically moved under twofold, but at worst by over 10⁵ (in Ge). By the later, fuller set of those repeats, about one in nine distances between the minima, and one in seven Huang–Rhys factors, moved by 10% or more. Searching 26 crossings in all coordinates changed their barriers by about 20% of their mean, and lowered 5 by over 0.1 eV. In a small cell, VASP's HSE06 repeated 172 sums of the two relaxation energies to 0.3% of their mean in the wider gaps, and to 0.5% in the narrower. In one more it ended in another electronic state, and was 55% higher. A barrier that rests on an extended curve is rough. Searching 47 defects again, with three times the random moves, found a state that was over 0.1 eV lower at 5 of their 154 stable charges (3%), all in oxides.", "definitions": "Q is the mass-weighted distance along the straight line from the higher charge's minimum (x = 0) to the lower's (x = 1). A charge's relaxation energy is its energy at the other's structure above its own minimum. Its phonon energy is from the cell's curvature along Q about that minimum, and its Huang–Rhys factor counts the phonons in its relaxation. A barrier on the curves is the least classical energy at which the two states meet, with the carrier at its band's edge. Tunnelling or a crossing off the line can make a real activation energy far lower, and a repulsive centre's field adds to it. Marcus's is (released − λ)²/4λ, for the mean relaxation energy λ, where the two are within twofold. A capture is inverted if it releases more than the final charge's relaxation energy. Light's energies are vertical ones, between the level and that band's edge. They're given where they lie in the gap and both charges keep the carrier on the defect, and don't show that it glows. A width is at half height, for a Gaussian. It takes one vibration along the line for all those in the cell, and so is narrower than they would give wherever soft and stiff ones both take part. A cross-section is for direct capture by many phonons alone, into one final structure, and is the coefficient over √(3kT/m), with the density-of-states mass. It leaves out capture through excited or hydrogen-like states, other vibrations, Auger capture and light, so a real one can be far larger. The carrier is taken to be in its band, though many oxides trap holes by themselves. A host's atom between the sites, with an empty site beside it, has sometimes just swung aside by about 1 Å, with its bonds whole. A small v is a vacancy.", "notes_with_values_in_HSE06_unless_they_name_another_method": ["Some of these results are doubtful; see the notes after them."], "band_gap_eV": {"HSE06": 7.82, "DD-r²SCAN": 10.58, "HISS": 8.97, "r²SCAN": 6.61}, "level_above_valence_band_eV": {"HSE06": 4.37, "DD-r²SCAN": 5.89, "HISS": 4.91, "r²SCAN": 3.7}, "distance_between_the_minima_u½Å": {"HSE06": 4.0, "DD-r²SCAN": 3.13, "HISS": 3.53, "r²SCAN": 4.53}, "longest_move_of_an_atom_Å": {"HSE06": 0.51, "DD-r²SCAN": 0.35, "HISS": 0.42, "r²SCAN": 0.59}, "part_of_each_relaxation_energy_from_ions_beyond_the_cell_eV": 0.33, "states": [{"charge": 0, "net_spin_μB": 3, "structure_in_HSE06": "One O lies between the sites, with 1 Si at 1.61 Å and 1 Ir at 1.84 Å. One Ir lies on a 4-fold site of Si, with 4 O at 1.84 to 1.86 Å. A 2-fold site of O is empty, 1.04 Å from the O and 1.67 Å from the Ir. Those two atoms are 1.84 Å apart.", "relaxation_energy_eV": {"HSE06": 1.05, "DD-r²SCAN": 1.09, "HISS": 1.09, "r²SCAN": 1.03}, "phonon_energy_meV": {"HSE06": 20, "DD-r²SCAN": 25, "HISS": 23, "r²SCAN": 18}, "Huang_Rhys_factor": {"HSE06": 39.0, "DD-r²SCAN": 33.0, "HISS": 36.0, "r²SCAN": 42.0}}, {"charge": -1, "net_spin_μB": 2, "structure_in_HSE06": "One Ir lies on a 4-fold site of Si, with 4 O at 1.92 to 1.94 Å.", "relaxation_energy_eV": {"HSE06": 1.02, "DD-r²SCAN": 1.06, "HISS": 1.06, "r²SCAN": 0.99}, "phonon_energy_meV": {"HSE06": 21, "DD-r²SCAN": 26, "HISS": 24, "r²SCAN": 20}, "Huang_Rhys_factor": {"HSE06": 35.0, "DD-r²SCAN": 31.0, "HISS": 33.0, "r²SCAN": 36.0}}], "electron_capture": {"reaction": "Ir_Si(0) + e⁻ → Ir_Si(-1)", "centre": "neutral", "energy_released_eV": {"HSE06": 3.45, "DD-r²SCAN": 4.69, "HISS": 4.06, "r²SCAN": 2.91}, "barrier_rests_on_an_extended_curve_in": "HSE06, DD-r²SCAN, HISS and r²SCAN", "barrier_on_the_curves_eV": {"DD-r²SCAN": "over 2.5"}, "Marcus's_barrier_eV": {"HSE06": 1.4, "DD-r²SCAN": "over 2.5", "HISS": 2.08, "r²SCAN": 0.89}, "emitted_light_eV": {"HSE06": 2.43, "DD-r²SCAN": 3.63, "HISS": 3.0, "r²SCAN": 1.92}, "its_width_at_0_K_eV": {"HSE06": 0.54, "DD-r²SCAN": 0.57, "HISS": 0.55, "r²SCAN": 0.52}, "absorbed_light_that_frees_the_carrier_eV": {"HSE06": 4.5, "DD-r²SCAN": 5.78, "HISS": 5.15, "r²SCAN": 3.94}, "doubts_on_the_cross_section": "In HSE06 the capture releases over three times its relaxation energy, where one vibration gives far too little, and other routes usually take over.", "direct_multiphonon_cross_section_at_300_K_cm²": {"HSE06": "under 1e-24", "DD-r²SCAN": "under 1e-24", "HISS": "under 1e-24", "r²SCAN": 1.5e-22}, "in_HSE06": {"coupling_eV_per_u½Å": 0.011, "coupling_taken_at": "Ir_Si(-1)", "Sommerfeld_factor_at_300_K": 1.0}}, "hole_capture": {"reaction": "Ir_Si(-1) + h⁺ → Ir_Si(0)", "centre": "attractive", "energy_released_eV": {"HSE06": 4.37, "DD-r²SCAN": 5.89, "HISS": 4.91, "r²SCAN": 3.7}, "barrier_rests_on_an_extended_curve_in": "HSE06, HISS and r²SCAN", "barrier_on_the_curves_eV": {"HSE06": "over 2.5", "DD-r²SCAN": "over 2.5", "HISS": "over 2.5", "r²SCAN": "over 2.5"}, "Marcus's_barrier_eV": {"HSE06": "over 2.5", "DD-r²SCAN": "over 2.5", "HISS": "over 2.5", "r²SCAN": 1.79}, "emitted_light_eV": {"HSE06": 3.32, "DD-r²SCAN": 4.8, "HISS": 3.82, "r²SCAN": 2.67}, "its_width_at_0_K_eV": {"HSE06": 0.55, "DD-r²SCAN": 0.58, "HISS": 0.57, "r²SCAN": 0.54}, "absorbed_light_that_frees_the_carrier_eV": {"HSE06": 5.39, "DD-r²SCAN": 6.95, "HISS": 5.97, "r²SCAN": 4.69}, "doubts_on_the_cross_section": "In HSE06 the capture releases over three times its relaxation energy, where one vibration gives far too little, and other routes usually take over. An attractive centre often captures much faster through its hydrogen-like states.", "direct_multiphonon_cross_section_at_300_K_cm²": {"HSE06": "under 1e-24", "DD-r²SCAN": "under 1e-24", "HISS": "under 1e-24", "r²SCAN": "under 1e-24"}, "in_HSE06": {"coupling_eV_per_u½Å": 0.005, "coupling_taken_at": "Ir_Si(0)", "Sommerfeld_factor_at_300_K": 63.0}}, "agreement_between_methods": {"the_level_lies": {"in the gap's upper half": "HSE06, DD-r²SCAN, HISS and r²SCAN"}, "the_lower_barrier_on_the_curves_is": {"the electron's": "HSE06 and r²SCAN", "neither, within 0.05 eV or both too high": "DD-r²SCAN and HISS"}, "the_electron's_capture_is": {"inverted": "HSE06, DD-r²SCAN, HISS and r²SCAN"}, "the_hole's_capture_is": {"inverted": "HSE06, DD-r²SCAN, HISS and r²SCAN"}, "range_of_λ_among_the_hybrids_as_percent_of_its_mean": 4}, "atoms_in_HSE06": {"orbital_that_takes_the_carrier": "By Löwdin's projections at x = 0.4 and one k-point, which can make like atoms differ, it has 65% on Ir1 (mostly d), 8% on O1 (mostly p), 8% on O2 (mostly p), 6% on O3 (mostly p) and 6% on O4 (mostly p), and 0% on the half of the atoms that is furthest from the defect.", "bonds_and_near_distances_that_change_most_Å_from_0_to_-1": ["O2–Ir1 1.841 → 1.915", "O4–Ir1 1.864 → 1.936", "O1–Ir1 1.844 → 1.916", "O3–Ir1 1.863 → 1.931", "Si1–O1 1.607 → 1.576", "O2–Si2 1.606 → 1.577"], "columns": "atom | place at x = 0, in Å from the defect's middle | move to x = 1, in Å | moments at x = 0 and 1, in μB | Bader charges likewise", "nearest_atoms": ["O1 | 0.50 -0.56 0.36 | 0.30 0.27 -0.31 | 0.25 0.11 | -1.31 -1.42", "Ir1 | -1.01 0.10 -0.48 | 0.04 0.09 -0.03 | 1.89 1.48 | 1.89 1.52", "Si1 | 1.65 -0.36 1.46 | 0.01 0.06 -0.09 | 0.02 0.01 | 3.34 3.33", "O2 | -2.21 1.23 -1.29 | -0.09 0.20 0.20 | 0.25 0.11 | -1.31 -1.41", "O3 | -0.47 -0.61 -2.11 | -0.14 0.02 -0.12 | 0.23 0.11 | -1.31 -1.40", "O4 | -1.93 0.20 1.14 | 0.08 -0.08 0.08 | 0.22 0.11 | -1.31 -1.40", "O5 | 1.42 -1.60 2.45 | -0.14 0.01 -0.19 | 0.01 0.00 | -1.67 -1.68", "Si2 | -2.70 2.21 -2.47 | 0.01 0.02 0.07 | 0.03 0.01 | 3.35 3.33"]}, "curves_in_HSE06": {"columns": "x | Q in u½Å | the cell's energy in eV above its own minimum, of Ir_Si(0) | of Ir_Si(-1). Brackets mark a point that the curve leaves out, as one charge's electrons are changing their state there or before it, and a dash one that wasn't obtained.", "points": ["-1.65 | -6.59 | 2.627 | –", "-1.26 | -5.02 | 1.427 | –", "-0.86 | -3.44 | 0.626 | –", "-0.44 | -1.75 | 0.153 | (1.330)", "0.00 | 0.00 | 0.000 | 0.689", "0.20 | 0.80 | 0.029 | 0.457", "0.40 | 1.60 | 0.115 | 0.269", "0.60 | 2.40 | 0.257 | 0.125", "0.80 | 3.20 | 0.457 | 0.033", "1.00 | 4.00 | 0.719 | 0.000", "1.42 | 5.67 | 1.498 | 0.172", "1.76 | 7.05 | 2.430 | 0.634", "2.10 | 8.38 | (3.628) | 1.427", "2.43 | 9.72 | (5.183) | 2.620"]}, "host_crystal": {"primitive_cell_Å": ["4.9192 0.0000 0.0000", "-2.4596 4.2602 0.0000", "0.0000 0.0000 5.4160"], "supercell_matrix": [[-2, 1, 0], [-2, -3, 0], [2, 1, 2]], "nearest_image_Å": 13, "means_over_directions_in_r²SCAN": {"optical_permittivity": 2.4, "static_permittivity": 4.5, "mean_longitudinal_optical_phonon_meV": 124}, "masses_of_one_band_and_valley_in_HSE06": {"electron": {"density_of_states": 0.49, "harmonic_mean": 0.49}, "hole": {"density_of_states": 4.2, "harmonic_mean": 3.0}}}, "notes_on_the_results": {"notes_with_values_in_HSE06_unless_they_name_another_method": ["This Ir_Si(-1) lies 0.04 eV above the lowest that was found at that charge. The level between the two charges' lowest states is at 4.33 eV from the valence band's edge.", "A level that involves a strongly relaxed state can depend on the cell. "]}, "run_times": ["HSE06 relaxation and search for lower electronic states in our DFT code, 2 runs (144 atoms): 35 to 45 s each on one H200.", "HSE06 relaxation and search for lower electronic states in our DFT code (144 atoms): 36 s on one H100.", "HSE06 in our DFT code: both charges' relaxations, the points of both curves, and the searches for lower electronic states (144 atoms): 213 s on one H100.", "HSE06 relaxation of the perfect supercell, and band edges in the primitive cell, in our DFT code (144 atoms): 15 s on one H200.", "HSE06 electron–phonon couplings with the band edges in our DFT code (144 atoms): 130 s on one H200.", "DD-r²SCAN in our DFT code: both charges' relaxations, the points of both curves, and the searches for lower electronic states (144 atoms): 341 s on one H200.", "DD-r²SCAN relaxation of the perfect supercell, and band edges in the primitive cell, in our DFT code (144 atoms): 16 s on one H200.", "HISS in our DFT code: both charges' relaxations, the points of both curves, and the searches for lower electronic states (144 atoms): 255 s on one H200.", "HISS relaxation of the perfect supercell, and band edges in the primitive cell, in our DFT code (144 atoms): 24 s on one H200.", "r²SCAN in our DFT code: both charges' relaxations, the points of both curves, and the searches for lower electronic states (144 atoms): 519 s on 32 vCPUs (AMD EPYC).", "r²SCAN relaxation of the perfect supercell, and band edges in the primitive cell, in our DFT code (144 atoms): 10 s on 32 vCPUs (AMD EPYC)."]}